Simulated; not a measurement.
{"formula": "CaNbO4", "space_group": "P-1", "property": "band gap", "method": {"name": "HSE06, without phonons or spin–orbit coupling, but for the values that name the coupling", "program": "dft"}, "notes": ["HSE06's band edges were sought on its k-mesh, at points where the ground state's bands lie at or near their edges, and where its own levels pointed to a narrower gap. So a place that symmetry doesn't fix is usually taken from those bands, and is only rough.", "Coordinates of k are in the reciprocal axes of the conventional cell."], "values": {"band_gap_eV": 4.7, "gap_type": "indirect", "valence_top_at": "zone-boundary point k = (0, 0.5, 0)", "conduction_bottom_at": "near k = (−0.32, 0.25, 0.45)", "least_direct_gap_eV": 4.75, "least_direct_gap_at": "near k = (0.38, −0.15, 0.48)", "band_gap_with_spin_orbit_eV": 4.7}, "structure": {"cell": {"a": 5.289, "b": 5.408, "c": 6.408, "alpha": 70.84, "beta": 78.31, "gamma": 83.44}, "sites": [["Ca", "2i", 0.2029, 0.4249, 0.235], ["Nb", "2i", 0.2723, 0.0827, 0.8496], ["O", "2i", 0.0158, 0.8058, 0.9269], ["O", "2i", 0.1766, 0.3476, 0.6175], ["O", "2i", 0.4873, 0.0544, 0.3848], ["O", "2i", 0.4966, 0.7532, 0.041]], "relaxed_in": "r²SCAN", "starting_structure": "a calculated one from the Alexandria database"}, "ground_state": {"method": "r²SCAN", "program": "dft", "energy_above_hull_meV_per_atom": 67, "band_gap_eV": 3.53, "magnetic_order": "none"}, "notes_on_the_results": {"notes": ["Spin–orbit coupling doesn't change the gap in r²SCAN on this structure, and so is taken not to change HSE06's."], "on_the_method": {"known_error": "In our tests on 35 oxides of early transition metals to which it gave over 4 eV, HSE06's gap was always wider than the measured one, mostly an edge of absorption, by 1.0 eV on average."}}, "run_times": {"this_property": ["HSE06 single point with band energies (12 atoms, 36 k-points, bands at 7 k-points): 18 s on 16 vCPUs (AMD EPYC).", "r²SCAN+SOC single point with band energies (12 atoms, 60 k-points, with a search for the band edges over many further k-points): 15 s on 16 vCPUs (AMD EPYC).", "Together these used 8.8 vCPU-minutes.", "Of these, the runs added for a study of the band edges with spin–orbit coupling (methods run: r²SCAN+SOC) used 4.0 vCPU-minutes.", "A calculation may also rest on runs that weren't added for it."]}}